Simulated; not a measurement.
{"formula": "La2PdAgAs2O2", "space_group": "P-4m2", "property": "optical response and colour of a metal", "method": {"name": "r²SCAN", "program": "dft", "known_error": "In our tests on 21 metals, its reflectance near 633 nm missed the measured one by 4 percentage points in the median, but by 19 to 28 in copper, TiN and AuAl₂, and in an earlier test by 38 in VN."}, "notes": ["The spectrum is that of independent particles, without local fields or spin–orbit coupling. The free electrons' damping isn't calculated, but taken as 0.1 eV. The transitions between bands are smeared by 0.1 eV, and their lifetimes, which would smooth peaks and dips, are left out.", "A reflectance is a flat surface's at normal incidence, and the colour is that of its mirror reflection in daylight. They and ε are means over polarisations. The film is free-standing and has that mean ε, and the sunlight is AM1.5G. The sphere is far smaller than the wavelength, and a value for a range is a mean over photon energy. The dip is the lowest clear local minimum from 390 to 750 nm, and its place is only rough.", "r²SCAN misplaces the f levels of La, so the transitions from or to them are unreliable.", "The lowest plasmon is taken as the first energy at which ε₁ rises through zero with an ε₂ under 2, or under 5 if that zero is sharp. The strongest peak of energy loss can lie far higher."], "structure": {"cell": {"a": 4.224, "c": 8.571}, "sites": [["La", "2g", 0, 0.5, 0.3651], ["Pd", "1a", 0, 0, 0], ["Ag", "1b", 0.5, 0.5, 0], ["As", "2g", 0, 0.5, 0.8321], ["O", "1c", 0.5, 0.5, 0.5], ["O", "1d", 0, 0, 0.5]], "relaxed_in": "r²SCAN", "starting_structure": "a calculated one from the Open Quantum Materials Database"}, "values": {"unscreened_plasma_energy_of_free_electrons_eV": 3.22, "least_unscreened_plasma_energy_over_polarisations_eV": 0.85, "polarisation_of_plasmon_and_onset": "across c", "lowest_plasmon_eV": 1.61, "interband_onset_eV": null, "width_of_clear_window_above_plasmon_eV": 0.47, "reflectance_percent": {"450 nm": 34, "550 nm": 30, "633 nm": 21, "650 nm": 19}, "permittivity_at_633_nm": {"ε1": 8.0, "ε2": 1.2}, "dip_in_reflectance": {"wavelength_nm": 720, "reflectance_percent": 12}, "interband_ε2": {"0.5 eV": 15, "0.75 eV": 12, "1 eV": 2.4, "1.25 eV": 1.7, "1.5 eV": 1.4, "2 eV": 1.3, "3 eV": 11, "5 eV": 4.2}, "colour_CIELAB": {"L*": 60, "a*": -4, "b*": -8, "C*": 9}, "sunlight_absorbed_by_an_opaque_piece_percent": 60, "daylight_through_a_10_nm_film_percent": 56, "width_of_hyperbolic_range_eV": 0.96, "absorption_of_a_small_sphere_in_water_um2_per_um3": {"400 to 700 nm": 7.7, "700 to 1350 nm": 16}, "mean_interband_ε2_from_800_to_2500_nm": 6.0}, "ground_state": {"method": "r²SCAN", "program": "dft", "energy_above_hull_meV_per_atom": 68, "magnetic_order": "none"}, "notes_on_the_results": {"notes": ["The free electrons' plasma energy is 3.22 eV (3.9 across c and 0.8 along c). The plasmon is given for light polarised across c, where the crystal conducts best. With the transitions between bands, the lowest plasmon lies at 1.61 eV, where that polarisation's ε₁ rises through zero and ε₂, with the free electrons' part, is 1.1. By axis, the lowest plasmons are: 1.61 eV across c and 7.55 eV (a zero at 0.16 eV is too damped) along c.", "Up to 8 eV, the mean ε₂ of the transitions between bands has local peaks of 11 at 3.0 eV and 7.5 at 6.1 eV. For light polarised across c, the ε₂ of the transitions between bands is already over 1 at 0.3 eV, the lowest energy that is looked at, so no onset is given. But it falls under 1 higher up. Counting only energies below 5 eV, it stays there longest from 1.54 eV, and that stretch ends at 2.08 eV. It stays under 1 from the plasmon up to 2.08 eV, which is a clear window of 0.47 eV.", "At 633 nm, by axis, ε is 4.9 + 0.47i across c and 14 + 2.6i along c. Depending on the polarisation, it reflects 14% across c and 34% along c, a contrast of 20 points.", "Between 0.5 and 5 eV, a small sphere of it in water absorbs with its most prominent peak at 1.39 eV, where its cross-section for each volume is 51 μm² per μm³ and ε is −3.3 + 1.9i for the polarisation that absorbs most. The sphere's plasmon needs ε₁ near −3.5 and a small ε₂.", "From 0.54 eV to 1.50 eV the crystal is hyperbolic: ε₁ is negative for one polarisation and positive for another, and in both larger in size than ε₂. The loss matters least at 1.04 eV, where ε is −14 + 3.5i across c and 9.0 + 2.1i along c. Its lower end is set by the positive ε₁, and just beyond it ε is 5.1 + 5.3i along c. Its upper end is set by the negative ε₁, and just beyond it ε is −1.5 + 1.5i across c."]}, "run_times": {"this_property": ["r²SCAN single point with independent-particle optics (8 atoms, 384 k-points, 192-point k-mesh for the optics, 126 bands, k·p interpolation between the k-points): 80 s on 4 vCPUs (AMD EPYC)."]}}